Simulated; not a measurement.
{"formula": "Cs3Bi2", "space_group": "C2/c", "property": "lattice thermal conductivity", "of": {"temperature_K": 300}, "method": {"name": "the phonons' Boltzmann equation with three-phonon, four-phonon and isotope scattering but none by electrons or spins, and wave-like tunnelling between branches, on forces from r²SCAN+rVV10", "program": "The DFT code, phono3py 4.13 and FourPhonon 1.3, with our own scripts for the force constants", "known_error": "In our tests near 300 K, some in PBEsol, crystals that were too anharmonic for this method or had imaginary modes came out at 0.3 to 4 times the measured value."}, "notes": ["The forces are those of the ferromagnetic state that was calculated, at 0 K. Heat that the spins carry is left out, and so is their scattering of phonons. That scattering would lower the lattice's part, above all where the spins are disordered. In r²SCAN+rVV10 the crystal has no gap, or one of under 0.1 eV. Heat that electrons carry, which is most of a good metal's, is left out, and so is their scattering of phonons. In our test, InAs, InSb and black phosphorus, whose calculated gaps are under 0.1 eV, came within 13% of their measured conductivities. Cu, TiC and θ-TaN came within 15% of the lattice's part in published calculations that have that scattering, but W was 4 times as high. Al was about 2 to 3.5 times as high as published even without it. TiN, HfN, TaC and NbC, which were checked for their high values, were 4 to 9 times as high as published lattice parts.", "An element's sites are numbered in the order in which the structure lists them.", "The supercells' electrons are smeared by 0.2 eV, which weakens any anomaly that comes from the Fermi surface.", "Wavevectors q are in the reciprocal axes of the conventional cell.", "The vibrations are calculated without spin–orbit coupling, which can shift them with such heavy atoms."], "caution": "Some of these results are doubtful; see the notes after them.", "values": {"conductivity_W_per_m_K": null}, "structure": {"cell": {"a": 10.02, "b": 10.197, "c": 10.182, "beta": 103.39}, "sites": [["Cs", "4e", 0, 0.1606, 0.25], ["Cs", "8f", 0.2155, 0.4503, 0.9889], ["Bi", "8f", 0.0963, 0.221, 0.6605]], "relaxed_in": "r²SCAN+rVV10", "starting_structure": "a measured one from the Crystallography Open Database"}, "ground_state": {"method": "r²SCAN+rVV10", "program": "dft", "energy_above_hull_meV_per_atom": 22, "magnetic_order": "ferromagnetic", "kind_of_order_is_decided_in_this_method": false}, "notes_on_the_results": {"notes": ["The conductivity isn't settled, since in displacements as large as thermal motion's at 300 K the cubic forces are 32.9% of the harmonic ones, and we trust force constants of the lattice at rest only up to 30%. Its phonons' widths are on average 4.4% of their frequencies. The fitted force constants give no imaginary phonon.", "The solution itself came to 0.32 W/(m K), as a mean over directions. That and the figures below may be far off, and count as no values. In our tests, crystals that were too anharmonic mostly came out at 0.4 to 0.9 times their measured conductivities, but CuI at 4 times. The force constants were fitted to the forces in 142 randomly displaced supercells, without the long-range forces of Born charges, which need a gap.", "By direction, the solution came to 0.32 W/(m K) along a, 0.32 along b and 0.30 along c, and its principal values are 0.27, 0.32 and 0.38. The lowest lies 33° from c.", "The heat capacity is 0.81 MJ/(m³ K). In displacements as large as classical thermal motion's, the cubic forces are 33% of the harmonic ones. The strongest bonds set that figure, which says little of a loosely held atom. Over all the modes, most of which carry little heat, the phonons' widths are on average 4.4% of their frequencies. Four-phonon collisions make 15% of the scattering of those that carry the heat.", "Half of the heat is carried by phonons below 18 cm⁻¹, and nine tenths below 45, in a spectrum that reaches 128 and whose widest gap runs from 74 to 117. Half is carried by free paths of over 8.5 nm, in modes that hold 1.6% of the heat capacity. Half is carried by phonons that are faster than 0.98 km/s, and half by those that live longer than 7.8 ps. These medians follow whichever modes still carry the heat, so more scattering can raise them.", "By frequency, in steps of 10 cm⁻¹ from zero, the shares of the heat are 24, 33, 22, 8, 7 and 4%, with 2% above 60. By branch, counted from the lowest at each wavevector, the first 6 carry 25, 20, 29, 4, 3 and 2%, and the other 24 together 18%.", "These are the 8 modes with the largest shares of the heat on this mesh of 882 wavevectors, each with its number of equivalent wavevectors, its frequency, speed and lifetime, and their joint share: branch 3 at q = (0, 1/7, 0), ×2, 8 cm⁻¹, 1.7 km/s, 49 ps, 2.1%; branch 3 at q = (1/9, 0, 0), ×2, 7 cm⁻¹, 1.9 km/s, 47 ps, 1.7%; branch 3 at q = (1/9, 1/7, 0), ×4, 12 cm⁻¹, 1.9 km/s, 20 ps, 1.6%; branch 3 at q = (1/9, 0, −1/7), ×2, 10 cm⁻¹, 1.8 km/s, 37 ps, 1.5%; branch 1 at q = (1/9, 0, 0), ×2, 4 cm⁻¹, 1.1 km/s, 120 ps, 1.5%; branch 3 at q = (0, 0, 1/7), ×2, 10 cm⁻¹, 2.0 km/s, 26 ps, 1.5%; branch 3 at q = (0, 1/7, 1/7), ×4, 13 cm⁻¹, 1.9 km/s, 17 ps, 1.4%; branch 1 at q = (0, 1/7, 0), ×2, 5 cm⁻¹, 1.0 km/s, 82 ps, 1.2%. The modes nearest Γ also stand for the longer waves that the mesh misses, so their shares, and those of the lowest frequencies, depend on the mesh. The four-phonon rates are sampled at random, so the lifetime and share of a mode that is scattered mostly that way can be far off.", "It would be 19% higher without four-phonon scattering, the same with one isotope of each element, and the same by relaxation times, which treat every collision as resisting the flow. Tunnelling between modes gives 20% of it, or 0.06 W/(m K), which is left out of the shares of the heat above. Our own correction for the longest sound waves, which phono3py's mesh samples poorly, gives 8% of the conductivity. In grains of 100 nm, whose walls scatter every phonon, it is 0.28 W/(m K), or 88% as much. That includes 0.06 W/(m K) of tunnelling, which was calculated again with the walls' scattering added to the modes' widths. Of the heat in those grains, tunnelling aside, half is carried below 20 cm⁻¹ and nine tenths below 47, and the lowest three branches carry 70%. With tunnelling, the conductivity within such a grain is 0.28 W/(m K) along a, 0.28 along b and 0.26 along c. Tunnelling isn't calculated again for the mean values without four-phonon scattering and with one isotope of each element, but is held at 0.06 W/(m K).", "By the fitted force constants, the lowest optical mode at Γ is 27 cm⁻¹, with 84% of its kinetic energy on Bi and 16% on Cs; and the lowest mode of the waves that double the cell, at q = (0, 0, 1/2), is 15 cm⁻¹, with 58% of its kinetic energy on Bi and 42% on Cs (27% on Cs2 and 15% on Cs1). Under 40 cm⁻¹ the fit can be off by tens of cm⁻¹, and can hide a weak instability. A mode can be low because its atoms are heavy, so these shares needn't show which atom is held most loosely.", "At 300 K its phonons are strongly damped. Heat then also shifts their frequencies, which is left out, and can change the value by a third or more.", "A separate calculation of its harmonic spectrum, by frozen waves, found no imaginary mode at its own wavevectors.", "The remaining notes are on the crystal's structure and ground state.", "The magnetic order is undecided, since a rougher run with opposed spins, which are slight within the atomic spheres, ended near or below parallel spins and wasn't followed up. DFT often gives a metal weak moments that the real one lacks, so this one's may not be real.", "The moments vanish in a run with spin–orbit coupling, so the magnetic order that is given may exist only without it."]}, "run_times": {"this_property": ["Drawing of randomly displaced supercells: 2 s on 4 vCPUs (Intel Xeon).", "r²SCAN+rVV10 single point, 146 runs (spin-polarised): from 39 s (30 atoms, 24 k-points) to 4.1 min (50 atoms, 16 k-points) on 16 vCPUs, summing to 3.7 h.", "phono3py and FourPhonon, phonon Boltzmann transport with three-phonon scattering and randomly sampled four-phonon processes, after a fit of force constants to given forces (10 atoms, 882 three-phonon q-points): 4.9 min on 16 vCPUs (AMD EPYC).", "Together these used 61 vCPU-hours."]}}